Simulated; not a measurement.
{"formula": "PbF2", "space_group": "Fm-3m", "property": "sound speeds, the Debye temperature, and rough estimates of the thermal conductivity", "method": {"name": "Christoffel's equation for sound, starting from the crystal as relaxed in vdW-DF2", "program": "VASP 6.6.1", "run_in": "vdW-DF2", "by_quantity": ["Debye temperature, longitudinal speed of sound, transverse speed of sound: vdW-DF2, from the elastic constants"], "in_general": "The elastic constants, from strained cells in the ground state's own method, give the speeds and the Debye temperature. Cahill's model gives the conductivity of a glass, and Slack's formula a rough one for the crystal, with no scattering calculated and the anharmonicity guessed from Poisson's ratio. In our test on 51 measured crystals, with r²SCAN's elastic constants, Slack's was typically off by a factor of 2.6, either way. The ground state's own program gives the stresses. Our own scripts fit the elastic constants to them, and apply the published formulas."}, "structure": {"cell": {"a": 6.08}, "sites": [["Pb", "4a", 0, 0, 0], ["F", "8c", 0.25, 0.25, 0.25]], "relaxed_in": "vdW-DF2", "starting_structure": "a measured one from the Crystallography Open Database"}, "values": {"longitudinal_sound_speed_of_a_polycrystal_in_km/s": 3.6, "shear_sound_speed_of_a_polycrystal_in_km/s": 1.74, "Debye_mean_of_the_sound_speeds_in_km/s": 1.95, "highest_sound_speed_in_any_direction_in_km/s": 3.68, "lowest_sound_speed_in_any_direction_in_km/s": 1.66, "acoustic_impedance_of_a_polycrystal_in_MRayl": 26.1, "Debye_temperature_from_the_elastic_constants_in_K": 219, "least_lattice_thermal_conductivity_at_300_K_by_Cahill's_model_in_W/(m_K)": 0.53, "lattice_thermal_conductivity_at_300_K_by_Slack's_formula_in_W/(m_K)": 2.4}, "notes_on_the_results": {"notes": ["Sound, from the elastic constants by VASP's vdW-DF2: in a polycrystal 3.60 km/s lengthwise and 1.74 in shear, from a bulk modulus of 64.8 GPa, a shear modulus of 21.9 GPa and a density of 7.25 g/cm³. Its acoustic impedance is 26.1 MRayl.", "The three waves' speeds in km/s are 3.68, 1.66 and 1.66 along a. Over all directions they range from 1.66 to 3.68.", "Debye temperature: 219 K, from a mean speed of 1.95 km/s, which is over the single crystal's directions and weights the slowest waves most.", "Cahill's model gives 0.53 W/(m K) at 300 K for the conductivity that its lattice would have as a glass, which is roughly the least that it could have.", "Slack's formula gives 2.4 W/(m K) at 300 K, for 3 atoms in the primitive cell and a Grüneisen parameter of 2.12, which is only guessed from Poisson's ratio, 0.35. No scattering of phonons was calculated."]}, "run_times": {"this_calculation": ["The learned potential PET-OMat, finite-difference Hessian to precondition DFT's relaxation, 2 runs (3 atoms): 9 s each on 4 vCPUs (AMD EPYC).", "VASP, vdW-DF2 relaxation in a fixed cell for the elastic constants, 2 runs (3 atoms, 7×7×7 k-mesh, 3 steps): 48 to 60 s each on 16 vCPUs.", "Together these used 30 vCPU-minutes."]}}